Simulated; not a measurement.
{"formula": "YB6", "space_group": "Pm-3m", "property": "plasma frequency and Fermi velocity", "method": {"name": "r²SCAN", "program": "The DFT code and BoltzTraP2 26.3.1", "known_error": "In our tests on 28 metals, its plasma frequencies missed the measured ones by 13% in the median and were mostly too high, most of all in the magnets Fe and FeSn, at 1.7 and 2.6 times the measured."}, "notes": ["BoltzTraP2 interpolated the bands from 140 irreducible k-points. The sums over the Fermi surface are at 300 K, without spin–orbit coupling. The plasma frequency is Drude's, unscreened. All electrons are taken to have one mean free path λ, which isn't calculated. Correlations that make electrons heavier are left out."], "structure": {"cell": {"a": 4.089}, "sites": [["Y", "1a", 0, 0, 0], ["B", "6f", 0.1989, 0.5, 0.5]], "relaxed_in": "r²SCAN", "starting_structure": "a calculated one from the Materials Project"}, "values": {"plasma_frequency_eV": 5.9, "rms_fermi_velocity_1e5_m_per_s": 10.6, "resistivity_times_mean_free_path_1e-16_ohm_m2": 15.7}, "measured": ["The measured plasma energy is 5.2 eV, by optical spectroscopy, on a single crystal (quoted by Lortz et al., arXiv:cond-mat/0510572, 2005).", "Measured: plasma energy 5.2 eV (single crystal, optical spectroscopy)."], "ground_state": {"method": "r²SCAN", "program": "dft", "energy_above_hull_meV_per_atom": 13, "magnetic_order": "none"}, "run_times": {"this_property": ["r²SCAN single point with band energies, 3 runs (7 atoms, 686 k-points): from 2 s (bands at 55 k-points) to 4 s (bands at 320 k-points) on 4 vCPUs (AMD EPYC), summing to 8 s.", "BoltzTraP2, band interpolation and Boltzmann transport, 2 runs (7 atoms, 2 bands): 6 s (55 irreducible k-points) and 6 s (140 irreducible k-points) on 4 vCPUs (AMD EPYC).", "Together these used 80 vCPU-seconds."]}}